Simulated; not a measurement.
{"title": "an adsorbed NbBr₃ taking Br from the terrace, and leaving as NbBr₄, on Nb(110) with 4 Br on the cell's terrace", "sort": "a metal adatom's uptake of a ligand, and its desorption", "process": "chemical etching, by neutral molecules or atoms in a vacuum, with no ions, light or solvent", "equation": "*NbBr₃ + *Br → NbBr₄(g)", "notation": "A star marks an atom or group that is bound to the metal, and (g) one molecule in the gas. The adatom is written with every ligand that touches it, whether or not that also touches the terrace.", "surface": "Nb(110), with one Nb adatom as *NbBr₃, and 4 further Br on the terrace in each cell (3.3 per nm²). A learned potential relaxed 240 arrangements, and DFT 3 of the lowest that have just those ligands on the adatom, a further Br near it and a whole terrace. The lowest that kept those ligands and the terrace in DFT is used, and another form may be lower.", "series": [{"series": "A metal's adatom takes a ligand from the terrace and desorbs (the element that it takes: Br; the atoms of that element that it already has: 3; its other ligands, which are O atoms: 0; the atoms of that element on the cell's terrace: 4)", "what_changes": "the metal and its face", "here": "Nb on Nb(110)"}, {"series": "A metal's adatom takes a ligand from the terrace and desorbs (the metal and its face: Nb on Nb(110); the atoms of that element that it already has: 3; its other ligands, which are O atoms: 0; the atoms of that element on the cell's terrace: 4)", "what_changes": "the element that it takes", "here": "Br"}, {"series": "A metal's adatom takes a ligand from the terrace and desorbs (the metal and its face: Nb on Nb(110); the element that it takes: Br; its other ligands, which are O atoms: 0; the atoms of that element on the cell's terrace: 4)", "what_changes": "the atoms of that element that it already has", "here": 3}, {"series": "A metal's adatom takes a ligand from the terrace and desorbs (the metal and its face: Nb on Nb(110); the element that it takes: Br; the atoms of that element that it already has: 3; its other ligands, which are O atoms: 0)", "what_changes": "the atoms of that element on the cell's terrace", "here": 4}], "method": {"slab": "The slab was cut from the bulk crystal, with 4 atomic layers. The lowest 2 are held at the bulk's places. For this record DFT relaxed all but the 32 held atoms of the slab's 72 (Nb₆₅Br₇), in a periodic cell of 11.41 by 11.41 Å at 109° (1.23 nm²) that is 22.5 Å high.", "dft": "Plane-wave PAW DFT, with a cutoff of 510 eV (around which the plane waves fade out), a 3×3 mesh of k-points centred on Γ, Gaussian smearing of 0.2 eV and a dipole correction. Each gas is one molecule in a box, at the same cutoff. Structures were converged on r²SCAN+rVV10's own forces, to 0.03 eV/Å unless a doubt says otherwise, by our optimiser, in which a learned potential only chooses the next point. Each energy is then a single point with a search for lower electronic states, magnetic ones included. The values in rev-vdW-DF2 and RPBE are such single points on r²SCAN+rVV10's structures, and not those methods' own minima or saddles. RPBE has no dispersion term, so can put a state that dispersion binds, as it does a large adsorbed molecule, far too high.", "search": "Paths were searched with the potential PET-MAD (PET-MAD-S 1.6, learned from r²SCAN without spin), with D3(BJ) added. From 4 choices of reacting atoms it relaxed 376 poses with the bonds half made, tried to climb from 0 of them to saddles, and drove the bonds from 40 other starts, and found 22 paths, repeats included. The choices were of these sorts: with Br pulled along the terrace; with Br pulled off the terrace. 4 of the lowest paths were then tried in DFT. The record gives the lowest, preferring those without side reactions. Each saddle has a negative curvature in DFT, and was followed down on both sides. A lower path, or another reaction altogether, may exist. Beside those counts, a second search from 40 new starts, with another learned potential, offered DFT two further paths. A further search with the first potential set a terrace's Br down all around the group, and pulled it in from 6 places where it came to rest. That gave no path, or none that looked clearly better, for DFT to follow.", "zero_point_terms": "They are harmonic, from the vibrations of 8 atoms at and around the reacting bonds, with all the others held.", "warnings": "The optimiser's points go through the program's interface for dynamics, which can warn of a trajectory's energy whenever the search jumps to an unrelated structure. A real change of electronic state at a given structure shows against its single point, and is then listed as a doubt."}, "known_errors": ["This sort of step hasn't been checked against measurements. In a related check of 14 measured bonds of H, O, Cl and I atoms to metals, r²SCAN+rVV10 overbound by a mean 12% (28% in the four with a halogen), where RPBE erred by 5%.", "In 25 such steps whose site and path were searched again, from other seeds and harder, the barrier moved by a mean 0.09 eV (16%). It fell by 0.1 to 0.2 eV in four, and rose by 0.1 to 0.5 eV in six. ", "Energies are electronic ones, extrapolated to no smearing, with no zero-point, thermal or entropy terms and no spin–orbit coupling. They hold for this slab and coverage, and the slab's size wasn't varied for this case.", "The adatom stands for one that a step edge, an ion or earlier etching has supplied, and the cost of making it isn't included. Real metals often etch through a thicker reacted layer, or as dimers and trimers, which weren't calculated."], "doubts": ["The leaving molecule has an open shell, for which semilocal DFT without spin–orbit coupling is less sure. That bears only on the energies to the gas.", "Some of these results are doubtful; see the notes after them."], "reacting_bonds": {"mechanism_searched": "The adatom binds one more Br, which may also stay bound to the terrace. The path ends at the adsorbed NbBr₄, if that has a minimum, and the desorption is then given only as an energy.", "bonds_to_form": ["Nb65–Br69"], "bonds_free_to_break_or_stay": ["Nb55–Br69", "Nb59–Br69", "Nb60–Br69"]}, "outcome": "One saddle was found on the path. The step's largest rise is from the surface before the step to the products apart. Another ligand's bond also changes on the way, so the path isn't that of this uptake alone. The barrier counts from before a move of 1.7 Å to the path's start, whose own saddle wasn't located. At the path's end the new ligand is on 3 terrace atoms.", "values": [{"quantity": "barrier, on a path with further reactions", "definition": "The energy of the saddle less that of the surface before the step. The path itself starts 0.13 eV above the latter, and no barrier between those two was calculated.", "eV": {"r²SCAN+rVV10": 0.65, "rev-vdW-DF2": 0.53, "RPBE": 0.41}, "agreement": "The slab's 2 methods with dispersion span 0.12 eV, or 18% of r²SCAN+rVV10's value.", "zero_point_term_to_add_eV": {"r²SCAN+rVV10": -0.02}}, {"quantity": "reverse barrier, with further reactions", "definition": "The energy of the saddle less that of the path's end. It isn't that of the equation as written, since other bonds have changed too (in the path's end, Nb65–Br67 parted).", "eV": {"r²SCAN+rVV10": 0.26, "rev-vdW-DF2": 0.21, "RPBE": 0.11}, "agreement": "The slab's 2 methods with dispersion span 0.05 eV, or 19% of r²SCAN+rVV10's value.", "zero_point_term_to_add_eV": {"r²SCAN+rVV10": -0.01}}, {"quantity": "largest rise", "definition": "Each method's own largest rise from one state to a later one, between the reactants and the products, among the states that it calculated. In r²SCAN+rVV10 it's from the surface before the step to the products apart.", "eV": {"r²SCAN+rVV10": 6.38, "rev-vdW-DF2": 5.75, "RPBE": 3.3}, "agreement": "The slab's 2 methods with dispersion span 0.63 eV, or 10% of r²SCAN+rVV10's value.", "zero_point_term_to_add_eV": {"r²SCAN+rVV10": -0.03}}, {"quantity": "reaction energy", "definition": "The energy of the products apart less that of the surface before the step. It's negative where the step releases energy. The surface after is the lowest of 3 relaxed forms.", "eV": {"r²SCAN+rVV10": 6.38, "rev-vdW-DF2": 5.75, "RPBE": 3.3}, "agreement": "The slab's 2 methods with dispersion agree on the sign, and span 0.63 eV, or 10% of r²SCAN+rVV10's value. RPBE, without dispersion, has the same sign as r²SCAN+rVV10.", "zero_point_term_to_add_eV": {"r²SCAN+rVV10": -0.03}}, {"quantity": "reaction energy before anything leaves, with further reactions", "definition": "The energy of the path's end less that of the surface before the step. The path's end may not be the adsorbed product's lowest form. It isn't that of the equation as written, since other bonds have changed too (in the path's end, Nb65–Br67 parted).", "eV": {"r²SCAN+rVV10": 0.39, "rev-vdW-DF2": 0.32, "RPBE": 0.3}, "agreement": "The slab's 2 methods with dispersion agree on the sign, and span 0.07 eV, or 18% of r²SCAN+rVV10's value. RPBE, without dispersion, has the same sign as r²SCAN+rVV10.", "zero_point_term_to_add_eV": {"r²SCAN+rVV10": 0.0}}, {"quantity": "desorption energy of what leaves, with further reactions", "definition": "The energy of the products apart less that of the path's end. It includes the surface's relaxation afterwards, and no barrier to it was searched for. The path's end may not be the adsorbed product's lowest form. It isn't that of the equation as written, since other bonds have changed too (in the path's end, Nb65–Br67 parted).", "eV": {"r²SCAN+rVV10": 5.99, "rev-vdW-DF2": 5.43, "RPBE": 3.0}, "agreement": "The slab's 2 methods with dispersion agree on the sign, and span 0.56 eV, or 9% of r²SCAN+rVV10's value. RPBE, without dispersion, has the same sign as r²SCAN+rVV10.", "zero_point_term_to_add_eV": {"r²SCAN+rVV10": -0.02}}, {"quantity": "reaction energy to the lowest adsorbed product found", "definition": "The energy of the lowest adsorbed product of a separate search, to which no path was calculated, less that of the surface before the step. In it the adatom is on 3 terrace atoms, and has Br at 2.71 Å (on 3 terrace atoms), Br at 2.75 Å (on 3 terrace atoms), Br at 2.79 Å (on 3 terrace atoms) and Br at 2.82 Å (on 4 terrace atoms).", "eV": {"r²SCAN+rVV10": 0.12, "rev-vdW-DF2": 0.09, "RPBE": 0.08}, "agreement": "The slab's 2 methods with dispersion agree on the sign, and span 0.03 eV, or 25% of r²SCAN+rVV10's value. RPBE, without dispersion, has the same sign as r²SCAN+rVV10."}, {"quantity": "desorption energy from the lowest adsorbed product found", "definition": "The energy of the products apart less that of this adsorbed product. No barrier to it was searched for.", "eV": {"r²SCAN+rVV10": 6.27, "rev-vdW-DF2": 5.66, "RPBE": 3.22}, "agreement": "The slab's 2 methods with dispersion agree on the sign, and span 0.61 eV, or 10% of r²SCAN+rVV10's value. RPBE, without dispersion, has the same sign as r²SCAN+rVV10."}], "notes": ["In the surface after the step the other adsorbed Br atoms are in the lowest arrangement that was relaxed for this record, so the energies to the gas include their rearranging."], "states": {"about": "All of these are r²SCAN+rVV10's, unless a key names another method. An atom's number is its place in the cell, and a bonded neighbour is any atom within about 1.3 times the sum of the covalent radii, which at a saddle can be a mere contact. Energies count from the surface before the step, with any arriving gas far away. An imaginary wavenumber is from DFT's curvature along a direction that the optimiser's model gave, so its size is a lower limit. Atoms' moments are Hirshfeld's. Where a molecule has no bound empty level, its LUMO is a state of its box. A d band's centre is taken from 10 eV below the Fermi level to 5 eV above. The dipole is the whole cell's, and is positive where its positive end is on top.", "in_order": [{"state": "the surface before the step", "is": "a minimum", "energy_eV": 0.0, "lengths_Å": {"Nb65–Br69": 4.73, "Nb55–Br69": 2.7, "Nb59–Br69": 2.69, "Nb60–Br69": 2.79}, "bonded_neighbours_Å": {"Nb55": "Br69 2.70, Br67 2.84, 10 Nb at 2.78 to 3.41", "Nb59": "Br69 2.69, 10 Nb at 2.73 to 3.34", "Nb60": "Br69 2.79, Br70 2.82, Br71 3.02, 10 Nb at 2.80 to 3.42", "Nb65": "Nb54 2.58, Nb50 2.64, Nb49 2.68, Nb53 3.46, Br66 2.70, Br67 2.73, Br68 2.82", "Br69": "Nb59 2.69, Nb55 2.70, Nb60 2.79"}, "bader_charges_e": {"Nb55": 0.27, "Nb59": 0.17, "Nb60": 0.37, "Nb65": 0.5, "Br69": -0.64}, "work_function_eV": 3.82, "d_band_centres_from_the_fermi_level_eV": {"Nb55": 0.52, "Nb59": 0.62, "Nb60": 0.46, "Nb65": 0.38}, "dipole_e_Å": 0.61}, {"state": "the path's start", "is": "a minimum", "energy_eV": 0.13, "lengths_Å": {"Nb65–Br69": 4.76, "Nb55–Br69": 2.69, "Nb59–Br69": 2.7, "Nb60–Br69": 2.8}, "other_bonds_since_the_reactants": "Nb62–Br67 formed, and Nb55–Br67 parted"}, {"state": "the saddle", "is": "a saddle", "energy_eV": 0.65, "lengths_Å": {"Nb65–Br69": 3.19, "Nb55–Br69": 2.69, "Nb59–Br69": 2.76, "Nb60–Br69": 3.02}, "angles_deg": {"Nb55–Br69–Nb65": 59, "Nb59–Br69–Nb65": 96, "Nb60–Br69–Nb65": 130}, "imaginary_wavenumber_per_cm": 51, "bonded_neighbours_Å": {"Nb55": "Br69 2.69, 11 Nb at 2.74 to 3.33", "Nb59": "10 Nb at 2.71 to 3.38, Br69 2.76", "Nb60": "Br70 2.76, Br69 3.02, Br71 3.03, 10 Nb at 2.87 to 3.39", "Nb65": "Nb54 2.58, Nb50 2.60, Nb55 2.93, Nb49 3.64, Br66 2.73, Br67 2.82, Br68 2.89, Br69 3.19", "Br69": "Nb55 2.69, Nb59 2.76, Nb60 3.02, Nb65 3.19"}, "bader_charges_e": {"Nb55": 0.17, "Nb59": 0.15, "Nb60": 0.33, "Nb65": 0.63, "Br69": -0.67}, "work_function_eV": 4.01, "dipole_e_Å": 0.48, "other_bonds_since_the_reactants": "Nb62–Br67 formed, and Nb49–Nb65, Nb52–Br66, Nb53–Nb65, Nb53–Br66 and Nb55–Br67 parted"}, {"state": "the path's end", "is": "a minimum", "energy_eV": 0.39, "lengths_Å": {"Nb65–Br69": 2.79, "Nb55–Br69": 2.77, "Nb59–Br69": 2.78, "Nb60–Br69": 3.01}, "bonded_neighbours_Å": {"Nb55": "11 Nb at 2.70 to 3.28, Br69 2.77", "Nb59": "10 Nb at 2.71 to 3.35, Br69 2.78", "Nb60": "Br70 2.78, Br71 3.01, Br69 3.01, 10 Nb at 2.83 to 3.40", "Nb65": "Nb54 2.53, Nb55 2.70, Nb50 2.73, Br66 2.72, Br69 2.79, Br68 2.89", "Br69": "Nb55 2.77, Nb59 2.78, Nb65 2.79, Nb60 3.01"}, "bader_charges_e": {"Nb55": 0.14, "Nb59": 0.17, "Nb60": 0.32, "Nb65": 0.55, "Br69": -0.68}, "work_function_eV": 3.87, "dipole_e_Å": 0.57, "other_bonds_since_the_reactants": "Nb50–Br66, Nb55–Nb65, Nb62–Br67 and Nb63–Br67 formed, and Nb49–Nb65, Nb52–Br66, Nb53–Nb65, Nb53–Br66, Nb55–Br67 and Nb65–Br67 parted"}, {"state": "the surface after the step", "is": "a minimum", "bonded_neighbours_Å": {"Nb55": "10 Nb at 2.75 to 3.31, Br72 2.92", "Nb59": "Br70 2.67, 10 Nb at 2.76 to 3.50", "Nb60": "10 Nb at 2.76 to 3.31, Br70 2.94"}, "bader_charges_e": {"Nb55": 0.08, "Nb59": 0.1, "Nb60": 0.08}, "work_function_eV": 4.33, "dipole_e_Å": 0.26}, {"state": "the leaving gas", "is": "a molecule of NbBr₄", "lengths_Å": {"Nb65–Br69": 2.42}, "bonded_neighbours_Å": {"Nb65": "Br68 2.42, Br67 2.42, Br69 2.42, Br66 2.42", "Br69": "Nb65 2.42"}, "bader_charges_e": {"Nb65": 1.88, "Br69": -0.47}, "moments_muB": {"molecule": 1.0, "Nb65": 0.82}, "homo_lumo_gap_eV": {"r²SCAN+rVV10": 0.57}}]}, "structures": {"about": "Positions in Å of the reacting groups and the atoms that hold them, with the vacuum along +z. The minima and saddles are r²SCAN+rVV10's. The slab is periodic in its plane, so two bonded atoms may be printed a cell apart.", "the path's start": "Nb49 3.72 5.46 12.84; Nb50 2.80 8.14 12.76; Nb51 1.91 10.84 13.05; Nb52 4.86 2.74 13.02; Nb53 6.67 5.36 13.12; Nb54 5.60 8.13 12.82; Nb55 4.70 10.75 13.00; Nb58 8.60 8.08 12.97; Nb59 7.69 10.75 12.91; Nb60 6.73 13.44 13.14; Nb62 -0.08 8.08 13.00; Nb63 -1.02 10.66 12.90; Nb65 4.11 7.22 14.77; Br66 4.89 4.58 15.19; Br67 1.70 8.75 15.17; Br68 6.99 7.44 15.10; Br69 6.24 11.47 15.08", "the saddle": "Nb49 3.85 5.45 13.09; Nb50 2.87 8.06 12.78; Nb51 1.98 10.78 13.05; Nb52 4.81 2.78 12.93; Nb53 6.66 5.33 13.05; Nb54 5.71 8.02 12.73; Nb55 4.71 10.75 12.91; Nb58 8.65 8.09 12.97; Nb59 7.70 10.75 12.91; Nb60 6.68 13.43 13.15; Nb62 -0.05 8.06 12.96; Nb63 -1.00 10.71 12.93; Nb65 4.35 8.59 14.85; Br66 3.73 6.07 15.71; Br67 1.56 8.93 15.07; Br68 7.00 7.46 15.08; Br69 6.14 11.22 15.14", "the path's end": "Nb49 3.90 5.36 12.89; Nb50 2.85 8.11 12.96; Nb51 2.01 10.79 12.98; Nb52 4.79 2.73 12.93; Nb53 6.64 5.30 13.03; Nb54 5.73 8.05 12.74; Nb55 4.72 10.79 12.86; Nb58 8.63 8.09 12.96; Nb59 7.71 10.75 12.93; Nb60 6.64 13.42 13.15; Nb62 -0.13 7.99 12.92; Nb63 -0.99 10.72 13.04; Nb65 4.64 8.95 14.84; Br66 3.29 6.62 15.29; Br67 0.96 9.26 14.96; Br68 7.01 7.31 15.08; Br69 6.16 11.25 15.18"}, "notes_on_the_results": {"doubts": ["By the path's end, Nb65–Br67 parted too. The equation doesn't show that, and the energies include it."]}, "run_times": ["search for an adatom's site with the learned potential PET-MAD and D3(BJ), 2 runs (72 atoms): 498 to 516 s each on 16 vCPUs (AMD EPYC).", "r²SCAN+rVV10 relaxation, with the learned potential PET-MAD choosing the steps, 10 runs (67 to 72 atoms): 140 to 504 s each on 16 vCPUs (AMD EPYC, Intel Xeon).", "r²SCAN+rVV10 single point, with a search for lower electronic states, 13 runs (67 to 72 atoms): 710 to 2,130 s each on 16 vCPUs (AMD EPYC, Intel Xeon).", "r²SCAN+rVV10 relaxations of a molecule in the DFT code, from several shapes and spins (5 atoms): 733 s on 8 vCPUs (AMD EPYC).", "starts for a second search with the learned potential PET-MAD and D3(BJ), 2 runs (72 atoms): 135 to 236 s each on 8 vCPUs (AMD EPYC, Intel Xeon).", "searches for saddles and their ends with a learned potential, and not DFT, 2 runs (72 atoms): 21 to 26 s each on one shared H100.", "single points on a second search's paths with the learned potential PET-MAD and D3(BJ), 2 runs (72 atoms): 44 to 90 s each on 4 vCPUs (AMD EPYC, Intel Xeon).", "search for the step's paths with the learned potential PET-MAD and D3(BJ), 2 runs (72 atoms): 257 to 691 s each on 16 vCPUs (Intel Xeon).", "r²SCAN+rVV10 search for saddles and their ends in the DFT code, with the learned potential PET-MAD choosing the steps (72 atoms): 1,488 s on 16 vCPUs (AMD EPYC).", "relaxations with the learned potential PET-MAD and D3(BJ) (67 atoms): 270 s on 8 vCPUs (AMD EPYC).", "r²SCAN+rVV10 relaxation of a molecule in the DFT code, with the learned potential PET-MAD choosing the steps, 2 runs (5 atoms): 99 to 182 s each on 16 vCPUs (AMD EPYC).", "r²SCAN+rVV10 single point of a molecule in the DFT code, with a search for lower electronic states, 2 runs (5 atoms): 55 to 65 s each on 16 vCPUs (AMD EPYC, Intel Xeon).", "rev-vdW-DF2 single point of a molecule in the DFT code, with a search for lower electronic states (5 atoms): 36 s on 16 vCPUs (AMD EPYC).", "RPBE single point of a molecule in the DFT code, with a search for lower electronic states (5 atoms): 14 s on 16 vCPUs (AMD EPYC).", "rev-vdW-DF2 single point, with a search for lower electronic states, 2 runs (72 atoms): 339 to 407 s each on 16 vCPUs (AMD EPYC, Intel Xeon).", "RPBE single point, with a search for lower electronic states, 2 runs (72 atoms): 356 to 703 s each on 16 vCPUs (AMD EPYC, Intel Xeon).", "rev-vdW-DF2 single points on 3 structures in the DFT code, with a search for lower electronic states (72 atoms): 1,148 s on 16 vCPUs (AMD EPYC).", "RPBE single points on 3 structures in the DFT code, with a search for lower electronic states (72 atoms): 1,187 s on 16 vCPUs (Intel Xeon).", "r²SCAN+rVV10 force constants by finite differences in the DFT code, 5 runs (5 to 72 atoms): 186 to 1,714 s each on 16 vCPUs (AMD EPYC, Intel Xeon).", "search for paths from an adatom's other sides with the learned potential PET-MAD and D3(BJ) (72 atoms): 509 s on 16 vCPUs (AMD EPYC)."]}